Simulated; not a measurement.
{"formula": "SrCo(CO3)2", "space_group": "P-1", "property": "magnetic ground state among collinear orders", "method": {"name": "r²SCAN+U (U = 2.3 eV on Co)", "program": "dft", "known_error": "On oxides and halides with a U in our tests, it told rightly whether a magnet has a net moment or is an antiferromagnet in 158 of 184, missed measured ordered moments by 0.3 μB on average, and gave an order to 10 of 11 that really have none. Its competing phases and elements may have used one too. Put on one zero, their energies agreed within 0.13 meV per atom in nine of ten, but about one magnetic run in fifty ended in another state."}, "notes": ["The moments are spins alone, and a site's is that within a sphere whose radius is about 0.4 of its atom's shortest bond.", "The crystal's structure is within 0.1 Å of space group R-3.", "In our tests on oxides, the gap in r²SCAN with a U missed measured ones by 0.5 eV on average, and was about as often too wide as too narrow.", "With a U, an order of the d orbitals can distort a crystal far more than it really does."], "caution": "Some of these results are doubtful; see the notes after them.", "structure": {"cell": {"a": 4.904, "b": 4.908, "c": 6.219, "alpha": 90.47, "beta": 112.91, "gamma": 119.58}, "sites": [["Sr", "1a", 0, 0, 0], ["Co", "1g", 0, 0.5, 0.5], ["C", "2i", 0.4783, 0.2378, 0.7183], ["O", "2i", 0.2352, 0.5293, 0.2756], ["O", "2i", 0.2485, 0.2903, 0.7236], ["O", "2i", 0.4325, 0.9569, 0.7242]], "relaxed_in": "r²SCAN+U (U = 2.3 eV on Co)", "starting_structure": "a guess, made by putting other elements into a known structure and scaling its cell"}, "values": {"magnetic_order": "antiferromagnetic", "kind_of_order_is_decided_in_this_method": true, "net_moment_μB_per_formula_unit": 0.0, "site_moments_μB": {"Co": [2.65, -2.65]}, "list_of_orders": [{"order": "the ground state's order (spins opposed in half of the Co–Co pairs at 4.91 Å, all at 4.94 Å and 1/3 at 6.23 Å)", "energy_meV_per_magnetic_atom": -3.4}, {"order": "spins opposed in half of the Co–Co pairs at 4.91 Å, all at 4.94 Å and 2/3 at 6.23 Å", "energy_meV_per_magnetic_atom": -3.3}, {"order": "spins opposed in all of the Co–Co pairs at 4.91 Å, none at 4.94 Å and 1/3 at 6.23 Å", "energy_meV_per_magnetic_atom": -2.3}, {"order": "spins opposed in all of the Co–Co pairs at 4.91 Å, none at 4.94 Å and 2/3 at 6.23 Å", "energy_meV_per_magnetic_atom": -2.3}, {"order": "parallel spins", "energy_meV_per_magnetic_atom": 0}]}, "ground_state": {"method": "r²SCAN+U", "program": "dft", "energy_above_hull_meV_per_atom": 26}, "notes_on_the_results": {"notes": ["By their coarse meshes of k-points, the list's energies can be several meV off.", "The crystal's relaxation began in space group R-3 with 10 atoms in the primitive cell, and didn't keep that symmetry.", "Spins are opposed in half of the Co–Co pairs at 4.91 Å and in all at 4.94 Å. The spins form alternating (010) layers, 4.1 Å apart.", "This is the lowest state found from nine collinear starts. The list's distances and energies, per Co, are from rougher runs with fewer k-points, on the structure relaxed from parallel spins. With the full k-points, and relaxed only where that promised a gain, this state lies 3.4 meV per Co below parallel spins. Relaxing this order promised next to no gain, so its structure is the one to which the parallel start relaxed. The list leaves out further states, from 0.0 up.", "The electrons with a U may settle in several states, and this is the lowest that a search found in this cell. The orbitals with a U have less symmetry than the starting structure, and the atoms were free to follow."]}}